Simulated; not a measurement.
{"formula": "BaPt2Sn2", "space_group": "C2/m", "property": "plasma frequency and Fermi velocity", "method": {"name": "r²SCAN", "program": "The DFT code and BoltzTraP2 26.3.1", "known_error": "In our tests on 28 metals, its plasma frequencies missed the measured ones by 13% in the median and were mostly too high, most of all in the magnets Fe and FeSn, at 1.7 and 2.6 times the measured."}, "notes": ["BoltzTraP2 interpolated the bands from 438 irreducible k-points. The sums over the Fermi surface are at 300 K, without spin–orbit coupling. The plasma frequency is Drude's, unscreened. All electrons are taken to have one mean free path λ, which isn't calculated. Correlations that make electrons heavier are left out."], "caution": "The crystal's structure or ground state is in some doubt; see the notes after the results.", "structure": {"cell": {"a": 6.648, "b": 7.047, "c": 6.168, "beta": 117.67}, "sites": [["Ba", "2a", 0, 0, 0], ["Pt", "4h", 0, 0.1991, 0.5], ["Sn", "4i", 0.3881, 0, 0.6953]], "relaxed_in": "r²SCAN", "starting_structure": "a calculated one from the Alexandria database"}, "values": {"plasma_frequency_eV": 3.94, "rms_fermi_velocity_1e5_m_per_s": 6.71, "resistivity_times_mean_free_path_1e-16_ohm_m2": 23.2, "lowest_plasma_frequency_eV": 3.79, "highest_plasma_frequency_eV": 4.07, "resistivity_times_mean_free_path_along_best_axis_1e-16_ohm_m2": 22.2, "resistivity_times_mean_free_path_along_worst_axis_1e-16_ohm_m2": 24.9}, "ground_state": {"method": "r²SCAN", "program": "dft", "energy_above_hull_meV_per_atom": 50, "magnetic_order": "none"}, "notes_on_the_results": {"notes": ["The plasma frequency is 4.07 eV at 16° from the normal to the ab plane, 3.96 at 16° from a and 3.79 along b, with a root mean square of 3.94. On their own k-mesh, these sums have 0.34 states per eV and atom at the Fermi level.", "The resistivity times λ is 22.2 × 10⁻¹⁶ Ω m² along b, 22.8 at 8° from a and 24.9 at 8° from the normal to the ab plane, with a harmonic mean of 23.2.", "The remaining notes are on the crystal's structure and ground state.", "The crystal lies 50 meV per atom above another structure of this formula, one from OQMD in space group P2_1/m."]}, "run_times": {"this_property": ["r²SCAN single point with band energies (5 atoms, 360 k-points, bands at 172 k-points): 25 s on 4 vCPUs (Intel Xeon).", "r²SCAN single point with band energies, 2 runs (5 atoms, 360 k-points): 10 s (bands at 438 k-points) and 10 s (bands at 320 k-points) on 16 vCPUs.", "BoltzTraP2, band interpolation and Boltzmann transport, 2 runs (5 atoms, 4 bands): 6 s (172 irreducible k-points) and 7 s (438 irreducible k-points) on 4 vCPUs (Intel Xeon).", "Together these used 7.9 vCPU-minutes."]}}